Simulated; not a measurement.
{"formula": "Ru2IrO6", "space_group": "P321", "property": "band gap", "method": {"name": "HSE06, without phonons or spin–orbit coupling", "program": "dft", "known_error": "In our tests HSE06 and r²SCAN disagreed on which magnets are half-metals, as on Co₂MnSi and Co₂FeSi, and we have no test of one spin's gap against measurement."}, "notes": ["HSE06 exaggerates a metal's splitting of the spins, and can make a half-metal of one that really has no such gap, or no moments.", "The calculation keeps the crystal's symmetry, so it could miss a gap that needs orbitals or charges to order, or atoms to pair.", "Spin–orbit coupling, which is left out, can open a gap in a partly filled 4d or 5d shell.", "The remaining notes are on the crystal's structure and ground state.", "Without a U, r²SCAN can turn an insulating oxide or halide with moments into a metal.", "The magnetic orders were compared without spin–orbit coupling, which is strong on Ru, and can change which is lowest.", "r²SCAN can give a metal moments that are too large, or that the real one lacks, and can choose the wrong order."], "caution": "Some of these results are doubtful; see the notes after them.", "values": {"band_gap_eV": 0.0, "gap_of_one_spin_eV": 1.41}, "structure": {"cell": {"a": 8.675, "c": 4.314}, "sites": [["Ru", "3e", 0.3511, 0, 0], ["Ru", "3f", 0.6851, 0, 0.5], ["Ir", "1a", 0, 0, 0], ["Ir", "2d", "1/3", "2/3", 0.4932], ["O", "6g", 0.105, 0.2252, 0.2336], ["O", "6g", 0.1104, 0.5715, 0.2478], ["O", "6g", 0.2125, 0.4404, 0.7322]], "relaxed_in": "r²SCAN", "starting_structure": "a calculated one from the Alexandria database"}, "ground_state": {"method": "r²SCAN", "program": "dft", "energy_above_hull_meV_per_atom": 93, "band_gap_eV": 0.0, "band_gap_with_spin_orbit_eV": 0.0, "magnetic_order": "ferrimagnetic"}, "notes_on_the_results": {"notes": ["The bands touch, cross or nearly do, so any gap is under 0.05 eV.", "The band edges aren't followed once the gap has closed, so how far the bands overlap or have crossed is unknown.", "It is a half-metal in HSE06: the majority spin has a gap of 1.41 eV, with the Fermi level about 0.3 eV above the gap's lower edge.", "HSE06's state is the lower of two that were found with the d or f orbitals filled differently, by 50 meV per atom.", "In r²SCAN it isn't a half-metal.", "The remaining notes are on the crystal's structure and ground state.", "Another structure of this formula, one from our own calculations in space group P4_2/mnm, lies 93 meV per atom below the crystal.", "Spin–orbit coupling takes the ground state's density of states at the Fermi level from 0.36 to 0.46 per eV per atom."]}, "run_times": {"this_property": ["HSE06 single point with band energies, 2 runs (27 atoms, 45 k-points, bands at 12 k-points, spin-polarised): 12 to 36 min each on 16 vCPUs (AMD EPYC).", "PBEsol+U single point, 7 runs (27 atoms, 16 k-points, spin-polarised): 9 to 57 s each on 4 vCPUs, summing to 3.4 min.", "PBEsol+U search for the lowest filling of the orbitals (27 atoms, 16 k-points, spin-polarised, light settings): 12 min on 4 vCPUs (AMD EPYC 7R43).", "Together these used 14 vCPU-hours."]}}